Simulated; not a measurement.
{"formula": "Li3HoEr2Se6", "space_group": "C2/m", "property": "relaxed structure and formation energy", "method": {"name": "r²SCAN", "program": "our DFT code", "known_error": "On compounds of trivalent lanthanides with 4f in the core in our tests, it missed measured volumes by 1.5% and five formation enthalpies by 0.1 eV per atom on average. Its competing phases and elements may have used any of our builds. Put on one zero, their energies agreed within 0.13 meV per atom in nine of ten, but about one magnetic run in fifty ended in another state."}, "notes": ["A learned potential took the relaxation's first steps, and DFT finished it. No distortion of lower symmetry was looked for, except any that an order of spins or orbitals brings, so the crystal may be unstable against one.", "The hull is built from a list of measured and predicted phases of these elements, in the same method. Most of those were relaxed by a learned potential and then loosely by DFT, which in a few left the potential's cell as it was.", "A label such as Li1 counts that element's sites, in the structure's order.", "The formation energy is relative to bcc Li, hcp Ho (taken without spin, though weak 5d moments would lower that metal by about 20 meV per atom in r²SCAN with 4f frozen), hcp Er (taken without spin, though weak 5d moments would lower that metal by about 20 meV per atom in r²SCAN with 4f frozen) and trigonal Se.", "Our list of phases has no other structure of this formula, so none was compared.", "Ho and Er are calculated as trivalent, with their 4f electrons held in the core, so those moments and levels are left out. Their PAW files are pslibrary's, regenerated with an added f projector that was set by agreement with VASP.", "Holding 4f in the core leaves false steps in formation energy from one lanthanide to the next. The energy above the hull mostly cancels these steps. A frozen 4f shell overstates the lanthanides' contraction. In our r²SCAN tests against measured cells, insulators' volumes were typically 2% too large with Pr or Nd and 1 to 2% too small with Dy to Tm, against 0.5% too large with Y, La or Lu.", "The gap in r²SCAN is usually too narrow, but the 4f levels that are left out, above all Pr's and Tb's, can really lie inside a wide gap, and make the real one narrower still."], "values": {"formation_energy_eV_per_atom": -1.962, "energy_above_hull_meV_per_atom": 0, "band_gap_eV": 2.02, "gap_is_direct": false, "least_direct_gap_eV": 2.58, "density_g_per_cm3": 6.06, "volume_Å3_per_atom": 22.71, "magnetic_order_without_4f_moments": "none", "dimensions_of_bonding": 3, "is_polar": false, "nearest_neighbours_Å": {"Er–Se": 2.83, "Li–Se": 2.83, "Ho–Se": 2.84}, "neighbours": {"Li1": "6 Se (2 at 2.83 and 4 at 2.84 Å) [LiSe₆ octahedron]", "Li2": "6 Se (4 at 2.83 and 2 at 2.84 Å) [LiSe₆ octahedron]", "Ho": "6 Se at 2.84 Å [HoSe₆ octahedron]", "Er": "6 Se at 2.83 Å [ErSe₆ octahedron]", "Se1": "3 Li at 2.83 Å, 2 Er at 2.83 Å and 1 Ho at 2.84 Å", "Se2": "2 Er at 2.83 Å, 3 Li (1 at 2.83 and 2 at 2.84 Å) and 1 Ho at 2.84 Å"}, "shortest_distances_of_other_pairs_Å": {"Li–Ho": 3.98, "Li–Er": 3.99}, "lowest_mixture_of_other_formulas": [{"formula": "LiErSe2", "space_group": "R-3m", "share_of_atoms": 0.667, "formation_energy_eV_per_atom": -1.961, "structure_is_from": "the Materials Project"}, {"formula": "LiHoSe2", "space_group": "R-3m", "share_of_atoms": 0.333, "formation_energy_eV_per_atom": -1.963, "structure_is_from": "the Materials Project"}], "energy_above_that_mixture_meV_per_atom": 0}, "structure": {"cell": {"a": 6.97, "b": 12.071, "c": 6.881, "beta": 109.73}, "sites": [["Li", "2a", 0, 0, 0], ["Li", "4g", 0, 0.3336, 0], ["Ho", "2d", 0, 0.5, 0.5], ["Er", "4h", 0, 0.1667, 0.5], ["Se", "4i", 0.2488, 0, 0.7498], ["Se", "8j", 0.2495, 0.1672, 0.2503]], "relaxed_in": "r²SCAN", "before_relaxation": {"source": "a calculated one from the Alexandria database", "space_group": "C2/m", "cell": {"a": 7.001, "b": 12.127, "c": 6.896, "beta": 109.78}, "sites": [["Li", "2a", 0, 0, 0], ["Li", "4g", 0, 0.3332, 0], ["Ho", "2d", 0, 0.5, 0.5], ["Er", "4h", 0, 0.1667, 0.5], ["Se", "4i", 0.2496, 0, 0.7519], ["Se", "8j", 0.2489, 0.1672, 0.2483]]}}, "notes_on_the_results": {"notes": ["Through its 6 Se, each Li shares edges with 6 Li, 2 Ho and 4 Er, and corners with 2 Ho and 4 Er. Through its 6 Se, Ho shares edges with 6 Li and 6 Er, and corners with 6 Li. Through its 6 Se, Er shares edges with 6 Li, 3 Ho and 3 Er, and corners with 6 Li.", "No moments survive from a start with parallel spins.", "The band gap is indirect, from a point near k = (0, 0.22, 0) to the zone-boundary point k = (0, 1, 0). The least direct gap lies at a point near k = (0, 0.78, 0). Here k is in the reciprocal axes of the conventional cell."]}, "run_times": {"relaxation_and_ground_state": ["The learned potential PET-OMat, first guess at the structure, which DFT may not use (12 atoms): 12 s on 4 vCPUs (Intel Xeon).", "Our DFT code, r²SCAN single point, 2 runs (12 atoms): 24 s (36 k-points, spin-polarised) and 28 s (135 k-points) on 4 vCPUs (Intel Xeon).", "Our DFT code, r²SCAN relaxation (12 atoms, 36 k-points, 5 steps): 23 s on 4 vCPUs (Intel Xeon).", "Our DFT code, r²SCAN single point with band energies (12 atoms, 36 k-points, bands at 69 k-points): 19 s on 16 vCPUs (Intel Xeon).", "Our DFT code, r²SCAN single point with band energies, 2 runs (12 atoms, 36 k-points): 20 s (bands at 17 k-points) and 39 s (bands at 33 k-points) on 4 vCPUs (Intel Xeon).", "Together these used 15 vCPU-minutes."]}}